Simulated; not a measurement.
{"formula": "MgZnSe2", "space_group": "P3m1", "property": "point defect", "of": {"defect": "Mg vacancy"}, "method": {"name": "r²SCAN+rVV10 supercell at one k-point, searched from several starting structures in PBEsol, corrected for its size, and set against HSE06's band edges", "program": "VASP 6.6.1, with our DFT code for the band edges and the permittivity, and pydefect 0.10.1 for the correction", "known_error": "This sort of defect wasn't checked systematically, but donors' levels deeper than 0.1 eV were 0.4 eV from measured ones on average, and anion vacancies' 0.6 eV, and localised holes were up to 0.8 eV too deep; formation energies were 0.5 eV off for Schottky and Frenkel pairs, nearly all in halides, and a like calculation of neutral oxygen vacancies was 0.8 eV off."}, "notes": ["Charges from +4 to −2 were calculated, in a supercell of 48 atoms whose images lie 10.6 Å apart. There, at one mean-value k-point, away from Γ, VASP relaxed 46 defect structures with PBEsol, and then, with r²SCAN+rVV10, the best at each charge that the defect held. A relaxation stops, often at its first step in the second functional, once it is predicted to gain under 4 meV more in the first or 8 meV in the second, and that gain is counted. One that runs out of steps may have up to 50 meV left. The size correction (after Kumagai and Oba) uses a static permittivity of 8.0 to 8.1 by axis.", "At a charge of 0 or above, the vacancy's holes can bond the anions around it in many ways. So further starting structures brought those anions together, or moved one towards the empty site. The most promising new structures, if any, were also relaxed in r²SCAN+rVV10, and count where it finds them clearly lower. A still lower one isn't ruled out.", "The remaining notes are on the crystal's structure and ground state.", "The gap in r²SCAN+rVV10 is typically 20 to 30% too narrow, by our tests."], "caution": "Some of these results are doubtful; see the notes after them.", "structure": {"cell": {"a": 4.086, "c": 6.706}, "sites": [["Mg", "1a", 0, 0, 0], ["Zn", "1b", "1/3", "2/3", 0.4989], ["Se", "1a", 0, 0, 0.6157], ["Se", "1b", "1/3", "2/3", 0.1341]], "relaxed_in": "r²SCAN+rVV10", "starting_structure": "a calculated one from the Open Quantum Materials Database"}, "values": {"host_band_gap_eV": 2.77, "stable_charges": null, "transition_levels": [{"charges": "0/-1", "above_valence_band_eV": null, "below_conduction_band_eV": null}, {"charges": "-1/-2", "above_valence_band_eV": 1.56, "below_conduction_band_eV": 1.22, "kind": "hole localised at the defect"}], "formation_energy_with_fermi_level_at_valence_band_top_eV": {"+3": 1.24, "+2": 1.27, "0": null, "-1": 2.93, "-2": 4.49}, "formation_energy_with_fermi_level_in_mid_gap_eV": 1.54, "growth_for_these_energies": {"favours_the_defect": "most", "chemical_potentials_from_elements_at_0_K_eV": {"Mg": -2.88}, "in_equilibrium_with": ["the phases into which the crystal would decompose, in its place", "solid MgSe from the Materials Project", "solid MgSe₂ from the Materials Project"]}, "opposite_growth": {"chemical_potentials_from_elements_at_0_K_eV": {"Mg": -1.29}, "in_equilibrium_with": ["the phases into which the crystal would decompose, in its place", "elemental Zn", "solid MgSe from the Materials Project", "solid ZnSe from the Materials Project"], "adds_to_formation_energy_eV": 1.59}, "unpaired_electrons": {"-1": 1, "-2": 0}, "capture_of_a_carrier": {"charge_before": -1, "captures": "electron", "zero_phonon_line_eV": 1.22, "relaxation_energy_eV": 0.37, "mean_phonon_energy_meV": 27, "huang_rhys_factor": 13.8, "classical_barrier_to_nonradiative_capture_eV": 0.47, "emission_peak_if_radiative_eV": 0.84, "emission_width_at_300_K_eV": 0.34}}, "ground_state": {"method": "r²SCAN+rVV10", "program": "our DFT code", "energy_above_hull_meV_per_atom": 33, "magnetic_order": "none"}, "notes_on_the_results": {"notes": ["Aligned by the mean electrostatic potential, HSE06's valence-band top lies 0.33 eV below r²SCAN+rVV10's, and its conduction-band bottom 0.21 eV above r²SCAN+rVV10's, whose gap is 2.23 eV with the supercell's settings. Unless it is said below, a deep level stays put while those edges move, so its depth changes by that edge's shift.", "The level (0/−1) isn't given: a further hole may well be held like the one before it, but this method can't show how deeply. At the level (−1/−2) the hole is localised on a single Se (one with 2 Mg and 1 Zn neighbours). Its energy is taken from the orbital that it empties, in the distorted cell with that orbital filled, since r²SCAN would spread it out, and moves with the valence-band top from r²SCAN to HSE06.", "At a charge of −2, its 4 nearest Se (at first 2.52 to 2.58 Å away) move about 0.15 Å inwards. At a charge of +2, one Se atom nearby moves 3.0 Å, into the empty site, and then has 3 Se at 2.56 Å. At a charge of +3, with one unpaired electron and 90% of the atoms' spin on four Se, one Se atom nearby moves 2.8 Å, into the empty site, and then has 3 Se at 2.49 Å. At a charge of −1 the defect has the localised hole. 68% of its orbital is on one Se, with 6% on another Se nearby. The first Se's bond to Zn, of 2.38 Å, lengthens by 0.09 Å, and its 2 bonds to Mg, of 2.47 Å, lengthen by 0.10 Å. The Se moves 0.22 Å relative to those neighbours.", "These energies put the crystal 33 meV per atom above its competing phases of other formulas, so it is taken as level with them, which narrows the chemical potentials' range or fixes them.", "At a charge of −1 the defect can capture an electron from the conduction-band bottom, which frees 1.22 eV. The atoms then move, by 3.5 amu^½ Å in mass-weighted distance, and give 0.37 eV to phonons, so the emission peaks at 0.84 eV. Of that relaxation, 0.10 eV is the correction for the cell's size, mostly for the ions' polarisation beyond it. The motion and its forces are only those within the cell. By the forces that set off that motion, the phonons' mean energy is 27 meV, and so the Huang–Rhys factor is 14. That makes the band 0.24 eV wide at half its height in the cold, and 0.34 eV at 300 K. The two states' parabolas cross 0.47 eV up, which is the classical barrier to capture without light. Any error in HSE06's gap passes into these energies. Stiff modes rule the phonons' mean energy, so the Huang–Rhys factor is a lower bound. In our tests in GaN, this method's emission peaks were 0.15 to 0.9 eV too low.", "These further numbers aren't settled. A state at a charge of 0 isn't counted, since this method can't put a further, loosely held hole on the same footing as the trapped first one. If it is counted, then by r²SCAN+rVV10's own states, at +4, +3, +2, +1, 0, −1 and −2, without the trapped one, the metastable (0/−1) lies 0.54 eV above the valence-band top, and (+2/−1) lies 0.65 eV above the valence-band top.", "Whether a charge more positive than 0 is stable isn't known, since that turns on an energy that this method can't give.", "These numbers aren't settled, and are only for information. The charges that came out stable are +3, +2, −1 and −2. With the Fermi level at the valence-band top, the formation energy came out at 1.77 eV at a charge of +4 and 2.75 eV or less at 0. A bound isn't a run's energy, but that of the next charge with a weakly bound carrier added. Counted from the valence-band top, the runs put the level (+3/+2) at 0.03 eV and the level (+2/−1) at 0.55 eV.", "With the Fermi level less than 0.53 eV below the conduction-band bottom its energy is below zero, so it would form until it had pushed the Fermi level back.", "At a charge of +2 and +3 it has in effect become Se on Mg's site beside a vacancy of Se. No barrier to that change was calculated, so a plain vacancy may persist, with other levels. Only the nearest neighbours are listed, so longer bonds may be left out. HSE06 often makes so wide a gap too narrow, by a few tenths of an eV or, in the widest, by over 2 eV, so levels may lie further from one edge or both than is given, and one just inside the true gap may be missed. The edges' error also passes into the formation energies of charged states, and of those with a shallow or localised carrier.", "The remaining notes are on the crystal's structure and ground state.", "Another structure of this formula, one from Alexandria in space group Pna2_1, lies 9 meV per atom below the crystal."]}, "run_times": {"this_property": ["Our DFT code, r²SCAN single point, 2 runs (4 atoms): 5 s (450 k-points) and 6 s (144 k-points) on 4 vCPUs (AMD EPYC).", "Our DFT code, r²SCAN single point with band energies, 2 runs (4 atoms, 144 k-points): 4 s (bands at 4 k-points) and 6 s (bands at 82 k-points) on 4 vCPUs (AMD EPYC).", "Our DFT code, HSE06 single point (4 atoms, 144 k-points): 14 s on 16 vCPUs (AMD EPYC).", "Our DFT code, r²SCAN single point with band energies (4 atoms, 240 k-points, bands at 4 k-points): 7 s on 4 vCPUs (AMD EPYC).", "Our DFT code, r²SCAN DFPT Γ-point phonons, permittivity and Born charges with their ground state (4 atoms, 196 k-points, further k-points of its own for the field's response): 58 s on 4 vCPUs (AMD EPYC).", "pydefect, finite-size charge corrections, 54 runs: 1 to 5 s each on 4 vCPUs, summing to 2.3 min.", "Its runs, timed or not, include those on the perfect crystal, and any on an element, but not those behind its hull of competing phases."]}}